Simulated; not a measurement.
{"formula": "Ti2MnRh9", "space_group": "P4/mmm", "property": "magnetocrystalline anisotropy and orbital moments", "method": {"name": "r²SCAN with spin–orbit coupling, in the projected form, by second variation, summed by tetrahedra", "program": "dft", "known_error": "On 20 ferromagnetic metals in our tests, given their measured structures and orders, it had the measured easy direction for 16 and the anisotropy constant within a factor of two for 10, but another order can reverse its sign. r²SCAN has no unique form for spins that can tilt. On 60 random magnets with small cells, in the DFT code but with smearing, older PAW data and coarser k-meshes, the spin–orbit part in its multicollinear form, which we trust less, differed from the projected form's by a median of 21%, and had the other sign for 6. In the projected form, second variation came within 10% of self-consistent runs for 56 of the 58 of those that had both."}, "notes": ["These values belong to the calculated collinear order, which may well not be the real one, and another order would have others.", "In the calculated order, spins are opposed in half of the Mn–Mn pairs at 3.81 Å and in all at 5.39 Å. The real crystal's pattern can be another.", "The anisotropy is for 0 K, and includes the dipolar energy. We haven't tested the orbital moments against measurements.", "An element's sites are numbered as they come in the structure.", "The remaining notes are on the crystal's structure and ground state.", "r²SCAN can give a metal moments that are too large, or that the real one lacks, and can choose the wrong order."], "caution": "The crystal's structure or ground state is in some doubt; see the notes after the results.", "structure": {"cell": {"a": 3.814, "c": 11.443}, "sites": [["Ti", "2g", 0, 0, 0.3326], ["Mn", "1a", 0, 0, 0], ["Rh", "1c", 0.5, 0.5, 0], ["Rh", "2e", 0, 0.5, 0.5], ["Rh", "2h", 0.5, 0.5, 0.3334], ["Rh", "4i", 0, 0.5, 0.1661]], "relaxed_in": "r²SCAN", "starting_structure": "a calculated one from the Alexandria database"}, "values": {"anisotropy_constant_MJ_per_m3": 0.21, "anisotropy_energy_meV_per_magnetic_atom": 0.22, "easy_axis": "c", "hard_axis": "a", "direction_is_clear_of_the_k_point_error": true, "orbital_moments_μB": {"spins along c": {"Mn": 0.016}, "spins along b": {"Mn": 0.014}}}, "ground_state": {"method": "r²SCAN", "program": "dft", "energy_above_hull_meV_per_atom": 0, "magnetic_order": "antiferromagnetic", "kind_of_order_is_decided_in_this_method": false}, "notes_on_the_results": {"notes": ["Spin–orbit coupling is added to the collinear state by second variation. In r²SCAN the spin moments within atomic spheres are Mn ±3.76; Rh4 ±0.06 and 0.00 μB.", "The easiest direction is c. Spins along b cost 0.222 meV per magnetic atom more, and along a, the hardest, 0.500. The barrier between the first two is K = 0.214 MJ/m³, to within about 0.039 from the k-points and how they are summed. The order has less symmetry than the crystal, and this is for the domain whose spins are reversed by the shortest step along b and kept by that along a.", "In meV per magnetic atom, the energy along b less that along c is made of +0.115 from spin–orbit coupling in second variation with smearing, +0.055 from removing the smearing and +0.051 from the dipolar fields between the atoms (without a sample's shape). Half the change in each element's spin–orbit energy is Ti +0.003, Mn +0.093, Rh +0.003. That splits what two elements cause together equally between them, and would add up to the first part if second order were exact.", "Orbital moments are means over a site's atoms, projected on orthogonalised (Löwdin) atomic orbitals, in second variation, and positive where parallel to the atom's spin.", "The dipolar part is summed over the spin density of the run without spin–orbit coupling. It leaves out each atom's field on itself, taking an atom to be all the points that lie nearest to it. With touching spheres as the atoms, it would be +0.052 meV per magnetic atom, in place of +0.051.", "In its projected form, r²SCAN sees the spin density only along the direction that is being tested, so a tilt of the spins away from that direction has no exchange field.", "The finest k-mesh has 1,296 points. The directions' energies are summed on it by tetrahedra, which have no smearing but converge more slowly with the k-mesh. The density, the spin and orbital moments and the elements' shares have a Gaussian smearing of 0.1 eV. The PAW data and the cutoff, of 528 eV, are the defaults of the DFT code.", "The remaining notes are on the crystal's structure and ground state.", "The magnetic order is undecided, since the lowest states are too close to rank with confidence."]}, "run_times": {"this_property": ["r²SCAN single point (24 atoms, 162 k-points, spin-polarised): 64 s on 16 vCPUs (Intel Xeon).", "NumPy and SciPy, dipolar sum over the spin density: 14 s on 16 vCPUs (Intel Xeon).", "r²SCAN single point with force-theorem magnetic anisotropy, continued from the converged state (24 atoms, 162 k-points, 1,296-point k-mesh for the non-self-consistent bands, spin-polarised): 15 min on 16 vCPUs (Intel Xeon).", "Together these used 4.4 vCPU-hours."]}}